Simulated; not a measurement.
{"formula": "Zn5Ga7", "space_group": "C2/m", "property": "orbital make-up of the electronic states", "method": {"name": "r²SCAN, with Löwdin's projections of the states", "program": "our DFT code", "known_error": "In our tests on 61 crystals, our DFT code and VASP agreed within 0.05 eV on a centre and 1 point on a share nine times in ten, but another choice of orbitals often changes a share by 10 to 60% of itself, and typically moves a centre by 0.1 eV, or by 0.3 for an early metal's d and 0.7 for a metal's p."}, "notes": ["Our DFT code projects the states on free atoms' orbitals, made orthogonal by Löwdin's method, and our own script averages over energy, so counts and shares are approximate.", "A shell's centre is the mean energy of the middle 80% of its filled states, over all its element's atoms, and its marks are the means around their 10% and 90% points. Its count includes its share of the bonds, so a formally empty shell has one too.", "In our tests against measurement (in arXiv:1505.05245 and arXiv:2007.11150), r²SCAN put the d states of Zn and Cd 1.6 to 3.2 eV too high.", "Energies are from the Fermi level, and states are counted down to −17 eV. A shell may have gaps between its marks, so its centre is a mean and needn't be a level. Weight in a distant band can pull a mark far out, and the centre too.", "Densities of states are of both spins, and are converged to about 5%, except beside narrow peaks and in dips. Those at the Fermi level are averaged over about 0.1 eV, so beside a steep edge they take in its tail.", "The rest of the states lies in shells that aren't named, such as most elements' outer s, or in no orbital, as between the atoms. Most metals' empty p shells aren't projected on, so their neighbours' counts and shares take in part of that weight."], "values": {"filled_shells": {"Zn 3d": {"electrons_per_atom": 10.0, "centre_eV": -7.86, "lower_mark_eV": -8.3, "upper_mark_eV": -7.4}, "Ga 4s": {"electrons_per_atom": 1.3, "centre_eV": -5.84, "lower_mark_eV": -10.4, "upper_mark_eV": -1.2}, "Ga 4p": {"electrons_per_atom": 2.4, "centre_eV": -4.43, "lower_mark_eV": -9.2, "upper_mark_eV": -0.8}}, "states_at_the_fermi_level_per_eV_per_atom": 0.32, "mean_states_per_eV_per_atom_in_ranges_from_the_fermi_level": {"−1.5 to 0 eV": 0.31, "−0.3 to 0 eV": 0.31, "0 to 0.3 eV": 0.3, "0 to 1.5 eV": 0.33}, "shares_at_the_fermi_level_percent": {"Ga 4p": 50, "Ga 4s": 24, "Zn 3d": 1, "the rest": 25}, "states_at_the_fermi_level_per_eV_per_atom_of_its_element": {"Zn 3d": 0.011, "Ga 4s": 0.13, "Ga 4p": 0.27}}, "structure": {"cell": {"a": 12.101, "b": 4.02, "c": 9.041, "beta": 117.86}, "sites": [["Zn", "2a", 0, 0, 0], ["Zn", "4i", 0.1712, 0, 0.4987], ["Zn", "4i", 0.2568, 0, 0.2534], ["Ga", "2d", 0, 0.5, 0.5], ["Ga", "4i", 0.0722, 0, 0.7416], ["Ga", "4i", 0.3375, 0, 0.0077], ["Ga", "4i", 0.4017, 0, 0.7501]], "relaxed_in": "r²SCAN", "starting_structure": "a calculated one from the Alexandria database"}, "ground_state": {"method": "r²SCAN", "program": "our DFT code", "energy_above_hull_meV_per_atom": 109, "magnetic_order": "none"}, "repeats": [{"of": "the analysis of the shells", "report": ["Our own script projected VASP's r²SCAN states of our DFT code's structure on free atoms' orbitals, made orthogonal by Löwdin's method, so counts and shares are approximate.", "Filled states per atom, of the shells that this analysis covers, with their centre, and in brackets their mean energies around the 10% and the 90% mark: Zn 3d, 10.0 electrons at −7.87 eV (−8.28 to −7.45); Ga 4s, 1.3 electrons at −5.81 eV (−10.37 to −1.15); Ga 4p, 2.4 electrons at −4.40 eV (−9.21 to −0.81).", "Energies are from the Fermi level, and states are counted down to −17 eV. A shell may have gaps between its marks, and a little weight in a distant band can pull either one far out."]}, {"of": "the analysis of the Fermi level", "report": ["Our own script projected VASP's r²SCAN states of our DFT code's structure on free atoms' orbitals, made orthogonal by Löwdin's method, so counts and shares are approximate.", "States at the Fermi level, per eV and per atom of each element: Zn 3d 0.010, Ga 4s 0.124 and Ga 4p 0.264. So the states there are 1% Zn 3d, 24% Ga 4s, 51% Ga 4p and 24% in other orbitals.", "All the states, of both spins, per eV and atom: 0.304 at the Fermi level. Below it they average 0.316 over 0.3 eV and 0.307 over 1.5 eV, and above it 0.305 and 0.328.", "Within 1.5 eV of the Fermi level, and averaged over about 0.1 eV, that density is highest (0.36) at the upper end of that range. It is lowest (0.29) at −1.40 eV."]}], "notes_on_the_results": {"notes": ["Within 1.5 eV of the Fermi level the density of states, per eV and atom and averaged over about 0.1 eV, is highest (0.36) at the upper end of that range. Within 1.5 eV of the Fermi level it is lowest (0.29) at −1.40 eV."]}, "run_times": {"this_property": ["Our DFT code, r²SCAN single point with density of states (12 atoms, 10×10×10 k-mesh, 18×18×18 k-mesh for the density of states): 2.1 min on 16 vCPUs (AMD EPYC)."]}}